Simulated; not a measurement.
{"formula": "Pb", "space_group": "Fm-3m", "property": "relaxed structure and ground state", "method": {"name": "PBE", "program": "dft", "in_general": "The crystal is relaxed with density functional theory in a plane-wave PAW code, using PBE, a GGA functional, with spin. DFT starts from a learned potential's guess (PET-MAD or PET-OMat) where that lies near the starting structure, and from the starting structure too where the guess goes far. A few collinear magnetic orders are tried wherever a moment survives, and the relaxation keeps the starting symmetry unless such an order lowers it. All this is at 0 K, for perfectly ordered crystals, without zero-point energy, spin–orbit coupling, a Hubbard U or long-range dispersion forces."}, "structure": {"cell": {"a": 5.041}, "sites": [["Pb", "4a", 0, 0, 0]], "relaxed_in": "PBE", "starting_structure": "a measured one from the Crystallography Open Database", "before_relaxation": {"space_group": "Fm-3m", "cell": {"a": 4.95}, "sites": [["Pb", "4a", 0, 0, 0]]}}, "values": {"volume_Å3_per_atom": 32.03, "density_g_per_cm3": 10.74, "formation_energy_eV_per_atom": 0.0, "band_gap_eV": 0.0, "magnetic_order": "none"}, "measured": ["Measured at an unlisted temperature: a = 4.950 Å (Bouad et al., Journal of Solid State Chemistry 173, 189, 2003; COD 1531228). The relaxed volume is 5.6% larger."], "notes_on_the_results": {"notes": ["Relaxed Pb: space group Fm-3m, 1 atom in the primitive cell, 32.03 Å³ per atom, 10.74 g/cm³", "Neighbours: Pb has 12 Pb at 3.56 Å [cuboctahedron].", "Formation energy: 0.000 eV per atom, from fcc Pb (space group Fm-3m).", "Magnetism: no moments survive from a start with parallel spins.", "Band gap (PBE): none, so it is a metal. The density of states at the Fermi level, averaged over about 0.1 eV, is 0.54 per eV per atom."]}, "run_times": {"this_calculation": ["PBE single point (1 atom, 7×7×7 k-mesh, spin-polarised): 1 s on 4 vCPUs (AMD EPYC).", "PBE relaxation, 2 runs (1 atom): 3 s (14×14×14 k-mesh, 4 steps) and 4 s (19×19×19 k-mesh, 3 steps) on 4 vCPUs (AMD EPYC).", "PBE single point with band energies (1 atom, 11×11×11 k-mesh, bands at 199 k-points): 1 s on 4 vCPUs (AMD EPYC).", "Together these used 36 vCPU-seconds."]}}